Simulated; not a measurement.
{"formula": "AgTe5", "space_group": "Cmcm", "property": "Bader charges", "method": {"name": "r²SCAN+rVV10, with Bader's analysis of the density", "program": "our DFT code", "known_error": "In our tests on over 100 crystals, our DFT code's and VASP's mean charges of an element differed by 0.01 e in the median, and by about 0.3 e at most, in perchlorates, where our DFT code's match a calculation with all the electrons."}, "notes": ["Sites are numbered by element in the order of the structure's list, and are given only where an element's atoms differ by 0.05 e or more.", "A Bader charge is not an oxidation state: in a salt it's usually smaller, and in an alloy it also counts how the atoms share the space.", "Our own script averages the atoms' charges, and gives any maximum of the density on a bond between two like atoms of a non-metal or metalloid to those atoms.", "Electrons between the atoms, as in an electride, count as an atom's unless the density has a maximum there.", "The values leave out spin–orbit coupling."], "values": {"mean_charges_e": {"Ag": 0.16, "Te": -0.03}, "charges_of_unlike_sites_e": {"Te1": 0.05, "Te2": -0.06, "Te3": -0.04}, "mean_basin_volumes_Å3": {"Ag": 20.4, "Te": 31.2}}, "structure": {"cell": {"a": 6.099, "b": 8.587, "c": 13.457}, "sites": [["Ag", "4c", 0, 0.1241, 0.25], ["Te", "4c", 0, 0.6183, 0.25], ["Te", "8f", 0, 0.1151, 0.5968], ["Te", "8f", 0, 0.3628, 0.0979]], "relaxed_in": "r²SCAN+rVV10", "starting_structure": "a calculated one from the Alexandria database"}, "ground_state": {"method": "r²SCAN+rVV10", "program": "our DFT code", "energy_above_hull_meV_per_atom": 22, "magnetic_order": "none"}, "run_times": {"this_property": ["Our DFT code, r²SCAN+rVV10 single point with Bader charges (12 atoms, 252 k-points): 18 s on 16 vCPUs (AMD EPYC)."]}}